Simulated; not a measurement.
{"formula": "YGaS3", "space_group": "Ama2", "property": "refractive index and optical absorption", "method": {"name": "r²SCAN+rVV10 by independent particles, moved to HSE06's gap, without excitons, local fields, phonons or spin–orbit coupling", "program": "dft", "known_error": "In our tests on 54 crystals with direct gaps over 1.2 eV, it missed the refractive index measured below the gap by 3% on average, while Abbe numbers were about a quarter too high, and absorption near the edge was often only half the measured."}, "notes": ["Local fields would lower the index and the absorption most for light polarised perpendicular to its layers. In our tests on four layered semiconductors, that index less the one within the layers was 0.2 to 0.6 too high, so a large birefringence may be half the real one, and a small one many times too small or of the wrong sign.", "The onsets share the error of HSE06's gap. In our tests on 150 semiconductors to which it gave 1 to 4 eV, HSE06 missed the measured gap by 0.3 eV on average, and was up to about 1 eV too narrow in ionic ones.", "The remaining notes are on the crystal's structure and ground state.", "The gap in r²SCAN+rVV10 is typically 20 to 30% too narrow, by our tests."], "structure": {"cell": {"a": 3.861, "b": 20.722, "c": 6.328}, "sites": [["Y", "4b", 0.25, 0.1698, 0], ["Ga", "4b", 0.25, 0.3834, 0.0646], ["S", "4b", 0.25, 0.0713, 0.7063], ["S", "4b", 0.25, 0.2822, 0.2301], ["S", "4b", 0.25, 0.39, 0.7133]], "relaxed_in": "r²SCAN+rVV10", "starting_structure": "a calculated one from the Alexandria database"}, "values": {"refractive_index_at_long_wavelengths": 2.27, "electronic_permittivity": 5.17, "refractive_index_at_589_nm": 2.39, "refractive_index_at_589_nm_by_polarisation": {"along a": 2.42, "along b": 2.31, "along c": 2.44}, "birefringence_at_long_wavelengths": 0.104, "birefringence_at_589_nm": 0.125, "abbe_number": 14, "onset_of_direct_absorption_at_1_per_μm_eV": 3.07, "onset_above_band_gap_eV": 0.23, "onset_of_direct_absorption_at_10_per_μm_eV": 3.95, "direct_absorption_at_589_nm_per_μm": 0, "efficiency_of_an_ideal_solar_cell_0.5_μm_thick_by_direct_absorption_percent": 4.0}, "ground_state": {"method": "r²SCAN+rVV10", "program": "dft", "energy_above_hull_meV_per_atom": 63, "magnetic_order": "none"}, "notes_on_the_results": {"notes": ["Every transition is moved up by 0.64 eV, which makes the least direct gap 2.84 eV, as in HSE06. That is also its band gap.", "The transition across r²SCAN+rVV10's least direct gap, at Γ, is weak: its Kane energy 2|p|²/m is 0.07 eV, as a mean over polarisations (0.00 along a, 0.00 along b and 0.21 along c). The first transition at that point whose mean Kane energy is 1 eV or more lies 0.62 eV higher.", "Some polarisation reaches 1 per μm at 2.98 eV, and at 3.52 eV all of them do, a spread of 0.54 eV. By axis, it is first reached at 3.52 eV along a, 2.98 eV along b and 3.16 eV along c.", "Up to 10 eV, the mean ε₂, smoothed, has peaks of 6.9 at 5.3 eV and 7.9 at 7.4 eV.", "Sunlight (AM1.5G) offers 2.8 mA/cm² above the band gap of 2.84 eV, of which a film 500 nm thick on a mirror, with no reflection at its front, absorbs 1.7. With only the radiative loss of a perfect absorber with that gap, a film's efficiency would be 4.0%."]}, "run_times": {"this_property": ["HSE06 single point with band energies (10 atoms, 36 k-points, bands at 2 k-points): 23 s on 16 vCPUs (AMD EPYC).", "r²SCAN+rVV10 single point with independent-particle optics, 2 runs (10 atoms, 60 k-points): 29 s (1 k-point for the optics, 28 empty bands) and 2.3 min (57 empty bands) on 4 vCPUs (AMD EPYC).", "Together these used 17 vCPU-minutes."]}}